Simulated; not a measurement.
{"step": "Ni(CH2CHCH2)2* → Ni(CH2CHCH2)(CH2CCH2)* + H*", "face": "δ-Ni₂Si(100)", "about": "Part of a network of reactions for the thermal atomic layer deposition of Ni2Si on itself. The slab was cut from the crystal at rev-vdW-DF2's lattice (a = 5.016, b = 3.715, c = 7.040 Å), and is 6.9 Å thick, with its lowest 44% of atoms held and Ni outermost. In rev-vdW-DF2 it had the lowest surface energy, by only 1 to 3%, of 57 endings of 9 low-index faces that aren't polar, each in its smallest cell, at chemical potentials midway between those of the film's equilibria with its two neighbouring solids. In rev-vdW-DF2's tests of this slab with Cl, CO and an adatom, a finer k-mesh than the energies' moved an energy of adsorption by up to 0.007 eV (0.5%), a wider cell (where the site was the same) by 0.009 eV (0.7%), and more held layers by 0.07 eV (5.0%), where the percentages are of those energies' mean size. The film is taken to be this form of the crystal, though it may grow in another, or be amorphous.", "method": "Plane-wave PAW DFT in our DFT code. rev-vdW-DF2 made the structures and vibrations, from starts that learned potentials proposed, and r²SCAN+rVV10, optB88-vdW and RPBE are single points on those structures. optB88-vdW is close kin to rev-vdW-DF2, so their agreement shows little, and RPBE has no dispersion, so it binds large fragments too weakly. A star marks what is adsorbed. Each fragment is alone in its cell on a clean face, where a film that grows is crowded and rough. Energies are electronic, with no zero-point energy unless they say so. The slab is Ni48Si24, with its lowest 32 atoms held, in a cell of 1.05 nm² by 22.5 Å, with a dipole correction. Its k-mesh is 2×2 shifted for structures and 3×3 for energies, which are extrapolated from a Gaussian smearing of 0.2 eV. Each energy had a search for lower electronic states. rev-vdW-DF2's also tested for a magnet, and the other methods have spin only where it found one. Wavenumbers are with the slab held still, so by the reduced mass the stretch of a bond to one of its atoms is too low, by up to about half where that atom is much the lighter. Reactants and products are each at their lowest found, and apart, from runs that aren't among those timed here. For a metal complex that any cycle doses, a whole silane, H2, O2, O3 and N2O, that is only among the forms in which it lands from the gas. Free molecules and solids were relaxed in rev-vdW-DF2 too, in cells and meshes of their own, and each method has one cutoff for them and the slab. Atoms count as bonded within 1.22 times the sum of their covalent radii plus 0.1 Å, and hollows of different stacking aren't told apart.", "search": "The learned potential PET-MAD began 18 scans and 40 guesses with the bonds half made, and refined the lowest, which it also tried at 24 other places. Another learned potential climbed from 32 copies of the lowest tops. A second search began from a low pose of Ni(CH2CHCH2)2* that DFT had relaxed. DFT tried 5 of the lowest paths, and a lower one may exist. Moves between sites and conformers are taken to be faster than the step. One calculator jumped between all these structures, which is the likely cause of any warning on its trajectory's energy.", "known_errors": ["Against 15 barriers of small molecules on Ru, Rh, Ir and NiAl, derived from measurements (three are those of functionals that match molecular beams, one of them RPBE), the mean absolute error was 0.41 eV (46% of the mean size) in rev-vdW-DF2, 0.50 (55%) in r²SCAN+rVV10, 0.35 (39%) in optB88-vdW and 0.16 (18%) in RPBE. On average rev-vdW-DF2 put the 7 from the gas 0.56 eV (77%) too low, the 5 splittings on the surface 0.29 eV (31%) too low and the 3 recombinations 0.28 eV (22%) too high. In rev-vdW-DF2, 29 differences between them of over 0.2 eV (0.87 on average) were 58% off, and 86% had the right sign. So rev-vdW-DF2 missed our pass mark (0.2 eV and 25%, with differences under 50% off and 85% right in sign). RPBE met it. Trends between faces are barely tested. No measured case had a halogen, a precursor or a large ligand, or was on Mo or a silicide.", "In all 26 whole reactions that were checked against tabulated enthalpies (of metal halides, carbonyls and RuO₄), all four methods put the way from the gaseous precursor to the film too far uphill, by a mean 1.6 to 1.9 eV a molecule (47% to 57% of the mean size). Their spread doesn't show this error, and how it's shared among the steps is unknown.", "A random 162 steps were searched again on PET-MAD alone, about three times as hard and from another seed. In rev-vdW-DF2 its top was over 0.1 eV lower (about 14% of a typical barrier) in 24, and that much higher in 11. Only 10 of the lower ones were converged saddles that lead to the products, and those were at most 0.5 eV lower.", "As a test of the program alone, VASP made r²SCAN+rVV10 single points on the same structures for 1099 steps of smaller fragments without spin. Its barriers differed from our DFT code's by a mean 0.004 eV (0.6% of their mean size), and by at most 0.03."], "outcome": "The top is a saddle that was converged on DFT's forces, with a negative curvature along its mode. DFT relaxations from its two sides gave the structures before and after it. Those could stop at 0.05 eV/Å, so either may be a shelf and no true minimum.", "top_above_the_reactants_eV": {"rev-vdW-DF2": 0.98, "r²SCAN+rVV10": 0.97, "optB88-vdW": 1.05, "RPBE": 1.13, "range": "0.16 eV, 15% of their mean size (0.08 eV without RPBE)"}, "top_above_the_free_molecule_eV": {"rev-vdW-DF2": -2.07, "r²SCAN+rVV10": -2.4, "optB88-vdW": -1.87, "RPBE": -0.24, "range": "2.16 eV, 131% of their mean size (0.53 eV without RPBE)", "signs": "agree"}, "reaction_energy_eV": {"rev-vdW-DF2": 0.39, "r²SCAN+rVV10": 0.41, "optB88-vdW": 0.41, "RPBE": 0.38, "range": "0.03 eV, 8% of their mean size (0.02 eV without RPBE)", "signs": "agree"}, "rates": {"about": "By transition-state theory, at kT/h over the highest in free energy of the top and the two sides, with no tunnelling, diffusion or count of equivalent paths. Where two fragments meet, a constant is per site, and is to be multiplied by both coverages. The adsorbate's atoms vibrate harmonically on a rigid slab, with imaginary modes and those under 50 cm⁻¹ raised to that, which understates the entropy of what is loosely bound.", "°C": [200, 300, 400], "forward": {"rev-vdW-DF2_zero_point_change_to_the_top_eV": -0.14, "rev-vdW-DF2_prefactor_over_the_top_at_300_°C_per_s": "5.2e+12", "log10_rate_constant_per_s": {"rev-vdW-DF2": [3.8, 5.4, 6.5], "r²SCAN+rVV10": [3.9, 5.5, 6.6], "optB88-vdW": [3.0, 4.7, 6.0], "RPBE": [2.2, 4.1, 5.4], "range": [1.7, 1.4, 1.2], "range_without_RPBE": [0.9, 0.8, 0.6]}}, "backward": {"rev-vdW-DF2_zero_point_change_to_the_top_eV": 0.0, "rev-vdW-DF2_prefactor_over_the_top_at_300_°C_per_s": "2.7e+12", "log10_rate_constant_per_s": {"rev-vdW-DF2": [6.1, 7.2, 8.0], "r²SCAN+rVV10": [6.4, 7.5, 8.2], "optB88-vdW": [5.5, 6.8, 7.6], "RPBE": [4.4, 5.8, 6.8], "range": [2.0, 1.7, 1.4], "range_without_RPBE": [0.9, 0.7, 0.6]}}, "from_the_gas": {"about": "Of an ideal gas that is trapped at every collision, and then either leaves or takes this step, on 15 sites a nm².", "collisions_per_site_and_s_at_10_Pa": [6800.0, 6200.0, 5700.0], "log10_chance_per_collision": {"rev-vdW-DF2": [0.0, 0.0, 0.0], "r²SCAN+rVV10": [0.0, 0.0, 0.0], "optB88-vdW": [0.0, 0.0, 0.0], "RPBE": [-1.6, -2.2, -2.6], "range": [1.6, 2.2, 2.6], "range_without_RPBE": [0.0, 0.0, 0.0]}}}, "in_rev-vdW-DF2": {"apart": {"Ni(CH2CHCH2)2*": "Ni to 3 Ni and 2 Si; C to 1 Ni (×4); C to 2 Ni; H to 1 Ni", "Ni(CH2CHCH2)(CH2CCH2)*": "Ni to 3 Ni and 2 Si; C to 2 Ni; C to 1 Ni (×4)", "H*": "H to 2 Ni"}, "along_the_path": {"before": {"eV_against_the_top_on_the_structures_mesh": -0.79, "parting_C13–H14_Å": 1.1, "bonded": "Ni to 3 Ni and 2 Si; C to 2 Ni; C to 1 Ni (×3)"}, "top": {"eV_against_the_top_on_the_structures_mesh": 0.0, "parting_C13–H14_Å": 1.9, "bonded": "Ni to 4 Ni and 2 Si; C to 2 Ni; C to 1 Ni (×3); H to 1 Ni"}, "after": {"eV_against_the_top_on_the_structures_mesh": -0.33, "parting_C13–H14_Å": 2.54, "bonded": "Ni to 4 Ni and 2 Si; C to 2 Ni; C to 1 Ni (×3); H to 2 Ni"}}, "at_the_top": {"bonds_to_the_slab_Å": {"Ni1–Si(s)": [2.3, 2.38], "Ni1–Ni(s)": [2.57, 2.64, 2.71, 2.78], "C2–Ni(s)": [2.08, 2.14], "C5–Ni(s)": [2.17], "C10–Ni(s)": [2.04], "C13–Ni(s)": [1.93], "H14–Ni(s)": [1.48]}, "own_bonds_Å": {"C2–C5": 1.44, "Ni1–C7": 2.02, "C5–C7": 1.44, "C10–C13": 1.42, "Ni1–C15": 2.02, "C13–C15": 1.45}, "bader_charge_e": -0.58, "bader_charges_e": {"Ni1": 0.17, "C2": -0.22, "C5": -0.09, "C7": -0.12, "C10": -0.16, "C13": -0.17, "C15": -0.12}, "work_function_eV": {"clean": 4.95, "with_it": 4.32}, "d_band_centre_of_the_bonded_atoms_when_clean_eV": -1.55, "largest_move_of_a_slab_atom_Å": 0.57, "wavenumbers_cm-1": "447i 82 101 105 163 168 186 209 221 256 300 317 338 373 396 446 467 477 562 650 709 741 744 834 877 917 935 944 967 978 1009 1025 1148 1160 1191 1260 1345 1376 1407 1420 1437 1897 2638 2912 2963 2967 3023 3032 3042 3055 3070", "structure_Å": "Ni1 0.00 0.00 0.63; C2 -0.29 -3.46 1.65; H3 -1.35 -3.75 1.89; H4 0.44 -4.20 1.96; C5 0.04 -2.10 2.00; H6 1.03 -1.94 2.44; C7 -0.90 -1.01 2.12; H8 -0.83 -0.40 3.03; H9 -1.94 -1.25 1.86; C10 2.99 1.99 1.81; H11 3.25 1.33 2.64; H12 3.62 2.88 1.73; C13 1.62 2.10 1.46; H14 1.17 3.94 1.36; C15 0.63 1.25 2.08; H16 1.03 0.62 2.90; H17 -0.28 1.77 2.39; Ni(s) -0.37 -0.64 -1.84; Ni(s) 1.25 1.29 -1.41; Si(s) 1.82 -0.87 -0.64; Si(s) -0.90 1.72 -0.61; Ni(s) 0.26 -2.52 -0.12; Ni(s) -2.47 0.03 -0.66; Ni(s) -1.48 -4.30 0.08; Ni(s) 3.23 0.94 0.08; Ni(s) 0.92 3.24 0.07"}}, "run_times": ["a search for a fragment's poses with the learned potential PET-MAD (89 atoms): 1,311 s on 16 vCPUs (AMD EPYC).", "a search for a step's saddles with the learned potential PET-MAD, 2 runs (89 atoms): 698 to 1,487 s each on 16 vCPUs (AMD EPYC).", "rev-vdW-DF2 search for a saddle and its ends in our DFT code, with the learned potential PET-MAD choosing the steps, 3 runs (89 atoms): 321 to 673 s each on 16 vCPUs (AMD EPYC).", "rev-vdW-DF2 relaxation of a slab in our DFT code (72 atoms): 23 s on 16 vCPUs (AMD EPYC).", "rev-vdW-DF2 single point on a slab in our DFT code, with a search for lower electronic states, 3 runs (72 to 89 atoms): 21 to 604 s each on 16 vCPUs (AMD EPYC, Intel Xeon).", "r²SCAN+rVV10 single point on a slab in our DFT code, with a search for lower electronic states, 2 runs (72 to 89 atoms): 89 to 155 s each on 16 vCPUs (AMD EPYC).", "optB88-vdW single point on a slab in our DFT code, with a search for lower electronic states, 2 runs (72 to 89 atoms): 32 to 55 s each on 16 vCPUs (AMD EPYC).", "RPBE single point on a slab in our DFT code, with a search for lower electronic states, 2 runs (72 to 89 atoms): 26 to 29 s each on 16 vCPUs (AMD EPYC).", "searches for saddles and their ends with a learned potential, and not DFT (89 atoms): 55 s on one shared H100.", "rev-vdW-DF2 force constants of an adsorbate by finite differences in our DFT code, 3 runs (89 atoms): 473 to 648 s each on 16 vCPUs (AMD EPYC, Intel Xeon)."]}